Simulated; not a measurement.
{"material": "monolayer Bi₂Te₃ on graphite", "family": "contacts to monolayer semiconductors", "design": {"channel": "Bi2Te3", "contact": "graphite", "face": null}, "system": "monolayer Bi₂Te₃ on graphite", "channel": "Bi₂Te₃", "contact": "graphite", "contact_structure": "Bernal", "contact_face": "(0001)", "method": "One unstrained sheet on a slab of the contact, relaxed in r²SCAN+rVV10 by our DFT code, with 0.1 eV of Gaussian smearing, from a structure that the learned potential PET-MAD had chosen and relaxed. The Fermi level and the electrostatic potential are from r²SCAN+rVV10 single points in our DFT code. The work of separation is from r²SCAN+rVV10 single points on the whole and its two parts, in our DFT code. The free sheet's HSE06 band edges, from our DFT code, with spin–orbit shifts from HSE06 runs with and without the coupling in our DFT code, are placed by the electrostatic potential at the sheet's innermost atoms. The values are the cells' weighted mean. The check against measurements used spin–orbit shifts from r²SCAN+rVV10 in VASP, and wasn't repeated with the shifts that are used here.", "check_against_measurements": {"summary": "Against published spectra of 18 monolayers on clean conductors (such as those of Bruix et al.), hole barriers were 0.20 eV off (root mean square, and 0.64 at worst), and the change from one channel to another 0.13 eV off, while three monolayer transistors' electron barriers (Xing et al. and Liu et al.) were 0.16 to 0.63 eV under the calculated ones. The change from one contact to another is much less sure: in those spectra it was 0.23 eV off, no better than predicting no change (0.20), and in devices, mostly of thicker flakes that were calculated as one sheet, it was 0.34 eV off against 0.42, a gain that rests on one laboratory's series, with only 5 of 14 large calculated changes measured at half their size or more. One more measured contact gave no result, as its relaxation didn't settle. A later comparison, with one spectrum each of MoSSe, WSSe, PtTe₂, phosphorene, arsenene and PbI₂ (such as that of Sakano et al.), was worse: their hole barriers were 0.38 eV off (0.73 for phosphorene), and a change of channel 0.41 eV, against 0.73 for predicting none. Beyond those, only the dichalcogenides of Mo and W, PtSe₂, InSe and GaSe were compared. The other properties, the metallic compounds and most of the other contacts weren't.", "properties": {"electron barrier": {"bar": "missed, with an error of 0.23 eV in a change of contact in spectra, against 0.20 for predicting no change, though it met the bar in devices and, over all the spectra, for a change of channel", "least_change_taken_as_resolved": "0.45 eV"}, "hole barrier": {"bar": "missed, with an error of 0.23 eV in a change of contact in spectra, against 0.20 for predicting no change, though it met the bar in devices and, over all the spectra, for a change of channel", "least_change_taken_as_resolved": "0.45 eV"}}, "failed": {"a barrier's change between two contacts, against spectra": "an error in a change of 0.23 eV, against a bar of 0.40 and 0.20 for predicting no change, though it beat that against devices"}}, "limits": "This is an ideal, clean and static contact to an undoped sheet, unlike a metal that is evaporated straight onto one. The free sheet's edges are moved rigidly, which leaves out the contact's screening of the gap and the mixing of their states. Barriers read from transistors can be far lower. Only pure Fe, Co and Ni have spin, and no charge density wave is looked for, though a contact's free top layer can relax into one. The sheet can shift one thin slab's work function by up to about 0.3 eV.", "caution": "Some of these results are doubtful; see the notes after them.", "definitions": "The electron barrier is the sheet's conduction edge less the Fermi level, and the hole barrier the Fermi level less its valence edge. The spacing is between the two facing planes of atoms. The work of separation parts the two without letting either relax.", "free_sheet": {"structure": "quintuple layer", "lattice_A": [4.372, 4.372], "ionisation_energy_eV": 5.577, "electron_affinity_eV": 5.139}, "values": {"electron_barrier_eV": -0.578, "hole_barrier_eV": 1.016, "work_function_of_slab_underside_eV": 4.312, "vacuum_level_change_on_adding_sheet_eV": 0.256, "rigid_work_of_separation_J_per_m2": 0.269, "spacing_between_outer_planes_A": null}, "cells": [{"contact_thickness": "3 layers", "contact_strains": [-0.0122, -0.0122], "area_A2": 66.22, "weight": 0.697, "values": {"electron_barrier_eV": -0.665, "hole_barrier_eV": 1.102, "work_function_of_slab_underside_eV": 4.208, "vacuum_level_change_on_adding_sheet_eV": 0.28, "rigid_work_of_separation_J_per_m2": 0.273, "spacing_between_outer_planes_A": 3.571}, "largest_force_eV_per_A": 0.014, "structure_from_learned_potential": {"cell_A": [[8.744, 0.0, 0.0], [-4.372, 7.573, 0.0], [0.0, 0.0, 32.448]], "symbols": ["Bi", "Bi", "Te", "Te", "Te", "Bi", "Bi", "Te", "Te", "Te", "Bi", "Bi", "Te", "Te", "Te", "Bi", "Bi", "Te", "Te", "Te", "C", "C", "C", "C", "C", "C", "C", "C", "C", "C", "C", "C", "C", "C", "C", "C", "C", "C", "C", "C", "C", "C", "C", "C", "C", "C", "C", "C", "C", "C", "C", "C", "C", "C", "C", "C", "C", "C", "C", "C", "C", "C", "C", "C", "C", "C", "C", "C", "C", "C", "C", "C", "C", "C", "C", "C", "C", "C", "C", "C", "C", "C", "C", "C", "C", "C", "C", "C", "C", "C", "C", "C", "C", "C", "C", "C", "C", "C"], "positions_A": [[4.296, 2.868, 23.724], [4.309, 5.404, 19.587], [6.486, 4.13, 21.652], [4.291, 2.886, 17.873], [4.288, 5.396, 25.446], [2.106, 6.657, 23.719], [2.104, 9.18, 19.588], [4.294, 7.926, 21.651], [2.114, 6.651, 17.875], [2.113, 9.184, 25.444], [8.672, 2.871, 23.725], [8.67, 5.391, 19.585], [10.862, 4.136, 21.646], [8.641, 2.871, 17.859], [8.666, 5.4, 25.447], [6.478, 6.654, 23.726], [6.473, 9.187, 19.572], [8.658, 7.919, 21.645], [6.501, 6.664, 17.86], [6.482, 9.181, 25.448], [-0.0, 0.014, 14.249], [2.356, 0.597, 14.254], [0.674, 2.342, 14.25], [-1.008, 4.092, 14.271], [-2.692, 5.838, 14.258], [4.709, 1.177, 14.257], [3.025, 2.927, 14.249], [1.346, 4.675, 14.26], [-0.338, 6.421, 14.269], [7.062, 1.762, 14.264], [5.383, 3.509, 14.259], [3.7, 5.255, 14.256], [2.018, 7.005, 14.248], [3.365, 6.615, 14.249], [-3.027, 7.2, 14.249], [-0.338, 1.372, 14.255], [6.728, 3.121, 14.27], [5.044, 4.867, 14.259], [3.7, 0.207, 14.262], [2.019, 1.955, 14.249], [0.338, 3.703, 14.258], [-1.346, 5.45, 14.27], [6.054, 0.792, 14.257], [4.372, 2.537, 14.247], [2.69, 4.286, 14.256], [1.008, 6.033, 14.259], [0.0, 0.0, 10.743], [2.354, 0.582, 10.743], [0.673, 2.33, 10.743], [-1.009, 4.078, 10.743], [-2.69, 5.825, 10.743], [4.708, 1.165, 10.743], [3.027, 2.913, 10.743], [1.345, 4.66, 10.743], [-0.336, 6.408, 10.743], [7.063, 1.748, 10.743], [5.381, 3.495, 10.743], [3.699, 5.243, 10.743], [2.018, 6.99, 10.743], [7.399, 0.388, 10.743], [1.009, 0.971, 10.743], [-0.673, 2.718, 10.743], [-2.354, 4.466, 10.743], [4.708, 6.214, 10.743], [3.363, 1.553, 10.743], [1.682, 3.301, 10.743], [0.0, 5.048, 10.743], [-1.682, 6.796, 10.743], [5.717, 2.136, 10.743], [4.036, 3.883, 10.743], [2.354, 5.631, 10.743], [0.673, 7.378, 10.743], [0.0, 0.0, 7.0], [2.354, 0.582, 7.0], [0.673, 2.33, 7.0], [-1.009, 4.078, 7.0], [-2.69, 5.825, 7.0], [4.708, 1.165, 7.0], [3.027, 2.913, 7.0], [1.345, 4.66, 7.0], [-0.336, 6.408, 7.0], [7.063, 1.748, 7.0], [5.381, 3.495, 7.0], [3.699, 5.243, 7.0], [2.018, 6.99, 7.0], [3.363, 6.602, 7.0], [-3.027, 7.184, 7.0], [-0.336, 1.359, 7.0], [6.726, 3.107, 7.0], [5.045, 4.854, 7.0], [3.699, 0.194, 7.0], [2.018, 1.942, 7.0], [0.336, 3.689, 7.0], [-1.345, 5.437, 7.0], [6.054, 0.777, 7.0], [4.372, 2.524, 7.0], [2.69, 4.272, 7.0], [1.009, 6.019, 7.0]]}, "structure_after_dft": {"cell_A": [[8.744, 0.0, 0.0], [-4.372, 7.573, 0.0], [0.0, 0.0, 32.448]], "symbols": ["Bi", "Bi", "Te", "Te", "Te", "Bi", "Bi", "Te", "Te", "Te", "Bi", "Bi", "Te", "Te", "Te", "Bi", "Bi", "Te", "Te", "Te", "C", "C", "C", "C", "C", "C", "C", "C", "C", "C", "C", "C", "C", "C", "C", "C", "C", "C", "C", "C", "C", "C", "C", "C", "C", "C", "C", "C", "C", "C", "C", "C", "C", "C", "C", "C", "C", "C", "C", "C", "C", "C", "C", "C", "C", "C", "C", "C", "C", "C", "C", "C", "C", "C", "C", "C", "C", "C", "C", "C", "C", "C", "C", "C", "C", "C", "C", "C", "C", "C", "C", "C", "C", "C", "C", "C", "C", "C"], "positions_A": [[4.298, 2.868, 23.447], [4.298, 5.393, 19.351], [6.485, 4.129, 21.398], [4.298, 2.872, 17.631], [4.298, 5.392, 25.166], [2.113, 6.654, 23.447], [2.112, 9.18, 19.349], [4.298, 7.918, 21.396], [2.113, 6.653, 17.632], [2.112, 9.178, 25.166], [8.67, 2.867, 23.448], [8.669, 5.393, 19.348], [10.857, 4.131, 21.396], [8.666, 2.868, 17.629], [8.67, 5.393, 25.166], [6.485, 6.654, 23.448], [6.484, 9.18, 19.347], [8.669, 7.916, 21.397], [6.486, 6.658, 17.631], [6.485, 9.178, 25.166], [0.0, 0.022, 14.061], [2.354, 0.605, 14.062], [0.673, 2.353, 14.057], [-1.008, 4.1, 14.059], [-2.69, 5.848, 14.057], [4.709, 1.188, 14.06], [3.027, 2.935, 14.058], [1.346, 4.683, 14.061], [-0.336, 6.43, 14.063], [7.063, 1.77, 14.065], [5.381, 3.518, 14.058], [3.7, 5.265, 14.065], [2.018, 7.013, 14.053], [3.363, 6.624, 14.059], [-3.027, 7.207, 14.058], [-0.336, 1.382, 14.062], [6.727, 3.129, 14.063], [5.045, 4.877, 14.062], [3.7, 0.217, 14.066], [2.018, 1.964, 14.061], [0.337, 3.712, 14.056], [-1.345, 5.459, 14.06], [6.054, 0.799, 14.06], [4.372, 2.547, 14.053], [2.691, 4.294, 14.066], [1.009, 6.042, 14.058], [0.0, 0.0, 10.733], [2.354, 0.582, 10.733], [0.673, 2.33, 10.733], [-1.009, 4.078, 10.733], [-2.69, 5.825, 10.733], [4.708, 1.165, 10.733], [3.027, 2.913, 10.733], [1.345, 4.66, 10.733], [-0.336, 6.408, 10.733], [7.063, 1.748, 10.733], [5.381, 3.495, 10.733], [3.699, 5.243, 10.733], [2.018, 6.99, 10.733], [7.399, 0.388, 10.733], [1.009, 0.971, 10.733], [-0.673, 2.718, 10.733], [-2.354, 4.466, 10.733], [4.708, 6.214, 10.733], [3.363, 1.553, 10.733], [1.682, 3.301, 10.733], [0.0, 5.048, 10.733], [-1.682, 6.796, 10.733], [5.717, 2.136, 10.733], [4.036, 3.883, 10.733], [2.354, 5.631, 10.733], [0.673, 7.378, 10.733], [0.0, 0.0, 7.402], [2.354, 0.582, 7.402], [0.673, 2.33, 7.402], [-1.009, 4.078, 7.402], [-2.69, 5.825, 7.402], [4.708, 1.165, 7.402], [3.027, 2.913, 7.402], [1.345, 4.66, 7.402], [-0.336, 6.408, 7.402], [7.063, 1.748, 7.402], [5.381, 3.495, 7.402], [3.699, 5.243, 7.402], [2.018, 6.99, 7.402], [3.363, 6.602, 7.402], [-3.027, 7.184, 7.402], [-0.336, 1.359, 7.402], [6.726, 3.107, 7.402], [5.045, 4.854, 7.402], [3.699, 0.194, 7.402], [2.018, 1.942, 7.402], [0.336, 3.689, 7.402], [-1.345, 5.437, 7.402], [6.054, 0.777, 7.402], [4.372, 2.524, 7.402], [2.69, 4.272, 7.402], [1.009, 6.019, 7.402]]}}, {"contact_thickness": "3 layers", "contact_strains": [0.0281, 0.0281], "area_A2": 16.55, "weight": 0.303, "values": {"electron_barrier_eV": -0.379, "hole_barrier_eV": 0.816, "work_function_of_slab_underside_eV": 4.55, "vacuum_level_change_on_adding_sheet_eV": 0.201, "rigid_work_of_separation_J_per_m2": 0.26, "spacing_between_outer_planes_A": null}, "largest_force_eV_per_A": 0.039, "structure_from_learned_potential": {"cell_A": [[4.372, 0.0, 0.0], [-2.186, 3.786, 0.0], [0.0, 0.0, 32.56]], "symbols": ["Bi", "Bi", "Te", "Te", "Te", "C", "C", "C", "C", "C", "C", "C", "C", "C", "C", "C", "C", "C", "C", "C", "C", "C", "C"], "positions_A": [[0.804, 1.31, 23.835], [0.804, 3.836, 19.693], [2.99, 2.575, 21.763], [0.803, 1.313, 17.978], [0.803, 3.838, 25.56], [0.072, 0.051, 14.377], [2.258, 1.313, 14.376], [0.072, 2.576, 14.377], [1.529, 2.576, 14.377], [1.529, 0.051, 14.377], [-0.658, 1.313, 14.376], [0.0, 0.0, 10.751], [2.186, 1.262, 10.751], [0.0, 2.524, 10.751], [2.915, 0.0, 10.751], [0.729, 1.262, 10.751], [2.915, 2.524, 10.751], [0.0, 0.0, 7.0], [2.186, 1.262, 7.0], [0.0, 2.524, 7.0], [1.457, 2.524, 7.0], [1.457, 0.0, 7.0], [-0.729, 1.262, 7.0]]}, "structure_after_dft": {"cell_A": [[4.372, 0.0, 0.0], [-2.186, 3.786, 0.0], [0.0, 0.0, 32.56]], "symbols": ["Bi", "Bi", "Te", "Te", "Te", "C", "C", "C", "C", "C", "C", "C", "C", "C", "C", "C", "C", "C", "C", "C", "C", "C", "C"], "positions_A": [[0.796, 1.308, 23.697], [0.794, 3.829, 19.581], [2.981, 2.568, 21.637], [0.794, 1.304, 17.856], [0.796, 3.831, 25.412], [0.07, 0.05, 14.192], [2.256, 1.312, 14.192], [0.07, 2.574, 14.192], [1.528, 2.575, 14.193], [1.528, 0.05, 14.193], [-0.659, 1.312, 14.193], [0.0, 0.0, 10.711], [2.186, 1.262, 10.711], [0.0, 2.524, 10.711], [2.915, 0.0, 10.711], [0.729, 1.262, 10.711], [2.915, 2.524, 10.711], [0.0, 0.0, 7.313], [2.186, 1.262, 7.313], [0.0, 2.524, 7.313], [1.457, 2.524, 7.313], [1.457, 0.0, 7.313], [-0.729, 1.262, 7.313]]}}], "notes_on_the_results": {"why_null": "Values of spacing_between_outer_planes_A that aren't known to be sound are left out.", "notes": ["a negative electron barrier means that there is none, and its size is overstated, by up to 0.79 eV, since in the slab's own method, which has no spin–orbit coupling, that band begins to fill so much later"]}, "run_times": ["starting structure from the learned potential PET-MAD, 2 runs (23 to 98 atoms): 46 to 82 s each on 16 vCPUs (AMD EPYC).", "r²SCAN+rVV10 relaxation in our DFT code (98 atoms): 554 s on 60 vCPUs (Intel Xeon).", "r²SCAN+rVV10 single point in our DFT code (98 atoms): 234 s on 60 vCPUs (AMD EPYC).", "r²SCAN+rVV10 single points on the whole and its two parts in our DFT code (98 atoms): 73 s on 60 vCPUs (Intel Xeon).", "r²SCAN+rVV10 relaxation in our DFT code (23 atoms): 110 s on 16 vCPUs (AMD EPYC).", "r²SCAN+rVV10 single point in our DFT code (23 atoms): 57 s on 16 vCPUs (AMD EPYC).", "r²SCAN+rVV10 single points on the whole and its two parts in our DFT code (23 atoms): 52 s on 16 vCPUs (AMD EPYC).", "HSE06 run on the free sheet of Bi₂Te₃ for its spin–orbit shifts, without the coupling, started from r²SCAN, in our DFT code (5 atoms): 61 s on 16 vCPUs (Intel Xeon).", "HSE06 run on the free sheet of Bi₂Te₃ for its spin–orbit shifts, with the coupling, started from r²SCAN, in our DFT code (5 atoms): 1,877 s on 16 vCPUs (Intel Xeon)."]}